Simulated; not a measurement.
{"formula": "Sb8Se3S9", "space_group": "P-1", "property": "point defect", "of": {"defect": "Se vacancy", "site": ["Se", "2i", 0.2711, 0.3048, 0.2863]}, "method": {"name": "DD-RSH-CAM supercell at one k-point, with the atoms held where r²SCAN+rVV10 left them after a search in PBEsol, and corrected for its size", "program": "VASP 6.6.1, with our DFT code for the band gap and the permittivities, and pydefect 0.10.1 for the correction", "known_error": "Seven anion vacancies' levels were 0.2 eV from measured ones on average."}, "notes": ["Charges from +2 to 0 were calculated, in a supercell of 80 atoms whose images lie 12.2 Å apart. There, at one mean-value k-point, away from Γ, VASP relaxed nine defect structures with PBEsol, and then, with r²SCAN+rVV10, the best at each charge that the defect held. A relaxation stops, often at its first step in the second functional, once it is predicted to gain under 4 meV more in the first or 8 meV in the second, and that gain is counted. One that runs out of steps may have up to 50 meV left. The size correction (after Kumagai and Oba) uses a static permittivity of 12 to 106 by axis. Of three sites it is on the one that is lowest at a charge of +2, by 0.01 and 0.30 eV in PBEsol. Its other charges were started only there, and on another site its levels may differ.", "VASP then ran DD-RSH-CAM on four of the defect's structures and on the perfect cell, with the atoms held. Those are the states that were stable in r²SCAN or might become so, and the hybrid hasn't tested any other charge. The valence-band top is the perfect cell's highest level, moved by r²SCAN's step from its k-point to the true top, and the gap of 1.7 eV is DD-RSH-CAM's by our DFT code. These values leave out spin–orbit coupling, which narrows the ground state's gap by 0.04 eV. DD-RSH-CAM's share of exact exchange falls from 100% at short range to 8% at long range, which is the inverse of the crystal's electronic permittivity, and is half way between at 0.4 Å.", "The remaining notes are on the crystal's structure and ground state.", "The gap in r²SCAN+rVV10 is typically 20 to 30% too narrow, by our tests."], "caution": "Some of these results are doubtful; see the notes after them.", "values": {"host_band_gap_eV": 1.66, "stable_charges": [2, 0], "further_charges_may_be_stable": true, "transition_levels": [{"charges": "+2/0", "above_valence_band_eV": 1.03, "below_conduction_band_eV": 0.62}]}, "structure": {"cell": {"a": 7.746, "b": 11.295, "c": 12.222, "alpha": 90.31, "beta": 108.35, "gamma": 90}, "sites": [["Sb", "2i", 0.0511, 0.4671, 0.3536], ["Sb", "2i", 0.113, 0.3342, 0.9701], ["Sb", "2i", 0.1396, 0.8228, 0.5312], ["Sb", "2i", 0.2049, 0.96, 0.1508], ["Sb", "2i", 0.3083, 0.0334, 0.8532], ["Sb", "2i", 0.3606, 0.168, 0.473], ["Sb", "2i", 0.3928, 0.6721, 0.0293], ["Sb", "2i", 0.4448, 0.5336, 0.6462], ["Se", "2i", 0.0186, 0.1958, 0.7832], ["Se", "2i", 0.0961, 0.8691, 0.944], ["Se", "2i", 0.2711, 0.3048, 0.2863], ["S", "2i", 0.0633, 0.0613, 0.3783], ["S", "2i", 0.1461, 0.3757, 0.5458], ["S", "2i", 0.187, 0.5591, 0.1204], ["S", "2i", 0.2284, 0.6893, 0.7044], ["S", "2i", 0.3143, 0.4431, 0.8739], ["S", "2i", 0.3492, 0.6203, 0.4515], ["S", "2i", 0.3983, 0.1231, 0.0468], ["S", "2i", 0.4345, 0.9414, 0.6212], ["S", "2i", 0.4776, 0.8063, 0.2051]], "relaxed_in": "r²SCAN+rVV10", "starting_structure": "an ordered model of a disordered alloy, made by putting other elements into a structure from the Materials Project or the Crystallography Open Database and relaxing it with the learned potential PET-OMat"}, "ground_state": {"method": "r²SCAN+rVV10", "program": "our DFT code", "energy_above_hull_meV_per_atom": 4, "magnetic_order": "none"}, "notes_on_the_results": {"notes": ["As the Fermi level rises through the gap, the defect's charge seems to go from +2 to 0. (+2/0) lies 1.03 eV above the valence-band top and 0.62 eV below the conduction-band bottom. It takes more than one electron at once (negative U), and there the charge +1 lies 0.20 eV higher. No negative state was found to be stable in the gap.", "Counting from the valence-band top, the study from r²SCAN+rVV10's energies, in HSE06's gap of 1.7 eV, has (+2/0) at 0.98 eV. That puts (+2/0) 0.70 eV below HSE06's conduction-band bottom.", "At a charge of +2, its 3 nearest Sb (at first 2.67 to 2.79 Å away) move by 0.2 to 0.5 Å outwards. At a charge of 0, its 3 nearest Sb (at first 2.67 to 2.79 Å away) move by up to 0.5 Å outwards and 0.3 Å inwards.", "No run was made at a negative charge, since the search stops where PBEsol shows no level of the defect's own for more electrons, so such a state isn't ruled out.", "The study in r²SCAN has these doubts, which the hybrid hasn't tested. With the Fermi level at the conduction-band bottom, S on Se's site and a distant vacancy of S together cost 0.6 eV less, so there this vacancy may turn into such a pair. A separate search, for the crystal's doping limits, found this defect lower, with a formation energy at the valence-band top of 3.41 eV at a charge of −2, though perhaps on another site. So a stable charge or a level may be missing or wrong here."]}, "run_times": {"this_property": ["Our DFT code, r²SCAN DFPT permittivity and Born charges with their ground state (40 atoms, 24 k-points, further k-points of its own for the field's response): 9.4 min on 16 vCPUs (AMD EPYC).", "Our DFT code, RPA@r²SCAN dielectric matrix at one q-point with its ground state (40 atoms, 1 k-point, 4,234 empty bands, 100 eV screening cutoff): 5.0 min on 16 vCPUs (AMD EPYC).", "Our DFT code, DD-RSH-CAM single point (40 atoms, 6 k-points): 4.3 min on 32 vCPUs (AMD EPYC).", "Our DFT code, DD-RSH-CAM's screened stand-in single point with band energies (40 atoms, 6 k-points, bands at 5 k-points): 8.9 min on 32 vCPUs (AMD EPYC).", "Our DFT code, r²SCAN single point, 2 runs (40 atoms): 12 s (12 k-points) and 31 s (45 k-points) on 16 vCPUs (AMD EPYC).", "Our DFT code, r²SCAN single point with band energies, 6 runs (40 atoms): from 18 s (12 k-points, bands at 15 k-points) to 62 s (12 k-points, bands at 69 k-points) on 16 vCPUs (AMD EPYC), summing to 3.8 min.", "Our DFT code, HSE06 single point with band energies (40 atoms, 6 k-points, bands at 5 k-points): 7.8 min on 32 vCPUs (AMD EPYC).", "Our DFT code, r²SCAN DFPT Γ-point phonons, permittivity and Born charges with their ground state (40 atoms, 24 k-points, further k-points of its own for the field's response): 13 min on 16 vCPUs (AMD EPYC).", "Our DFT code, r²SCAN DFPT Γ-point phonons with their ground state (40 atoms, 90 k-points): 33 min on 16 vCPUs (AMD EPYC).", "pydefect, finite-size charge corrections, 17 runs: 2 to 8 s each on 4 vCPUs (AMD EPYC), summing to 67 s.", "Its runs, timed or not, include those on the perfect crystal, and the semilocal search for the defect's structures."]}}